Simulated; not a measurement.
{"title": "Selective deposition: a molecule's loss from a full layer of aniline on amorphous Ta₂O₅ with 4.7 OH per nm², by H₂ [hydrogen]", "notation": "A star marks what is bound to the surface. Where an atom or a bond is called the face's, it may be the layer's.", "scope": "Only a few sorts of loss were searched, and “the by-product” is whatever leaves the layer. No other isomer of what leaves was searched.", "series": [{"series": "Selective deposition: a molecule's loss from a layer of aniline on each surface, by H₂ [hydrogen]", "what_changes": "the surface"}, {"series": "Selective deposition: a molecule's loss from a layer of each inhibitor on amorphous Ta₂O₅ with 4.7 OH per nm², by H₂ [hydrogen]", "what_changes": "the inhibitor"}, {"series": "Selective deposition: a molecule's loss from a layer of aniline on amorphous Ta₂O₅ with 4.7 OH per nm², by each co-reactant", "what_changes": "the co-reactant"}], "method": {"slab": "The slab was cut from a glass that the learned potential PET-MAD-S 1.6 quenched from the melt, and that r²SCAN+rVV10 relaxed to zero stress. Its lower part is held, and carries three split water molecules. That potential placed the water, and annealed the slab, and r²SCAN+rVV10 then chose among several forms. It carries a layer of C₆H₆N from aniline, held by N–Ta bonds, in place of some of the face's OH (aniline + OH* → C₆H₆N* + H₂O), with 5 in the cell, or 3.9 per nm². Learned potentials proposed that packing, and it's full by our own criterion. For each sort of loss up to three molecules were tried, from the half that the potential finds better held (or the nearest pairs, for a disulfide), and the easiest is given. A weaker one may go sooner, and the last ones later. For this record DFT relaxed all but the 49 held atoms of the slab's 157 (Ta₂₄C₃₀H₃₇N₅O₆₁), in a periodic cell of 11.13 by 11.42 Å at 92° (1.27 nm²) that is 32.5 Å high.", "dft": "Plane-wave PAW DFT, with a cutoff of 540 eV (around which the plane waves fade out), the Γ point alone, Gaussian smearing of 0.01 eV and a dipole correction. Each gas is one molecule in a box, at the same cutoff. Structures were converged on r²SCAN+rVV10's own forces, to 0.03 eV/Å unless a doubt says otherwise, by our optimiser, in which a learned potential only chooses the next point. Each energy is then a single point with a search for lower electronic states, magnetic ones included. The values in HSE06-D3(BJ), optB88-vdW, rev-vdW-DF2 and ωB97M-V are such single points on r²SCAN+rVV10's structures, and not those methods' own minima or saddles.", "search_for_poses": "The bound state is the lowest unreacted one that the searches for reactions met, so only places near the reacting sites were tried.", "search_for_reactions": "The sorts of reaction were chosen by rule, from the molecule's groups and the face's sites. Each was searched with the potential PET-MAD (PET-MAD-S 1.6, learned from r²SCAN without spin), with D3(BJ) added, from many docked starts at a few sites of each kind, by climbing from half-made bonds and by driving them. DFT followed the likeliest paths of the likeliest sorts, going by their tops and by how firmly their products are held. A product is its own path's, and a lower one may lie at another site. A saddle has a negative curvature in DFT, and was followed down on both sides. No barrier was searched for between the gas, the bound state and a path's own start. A lower path, or another reaction altogether, may exist.", "warnings": "The optimiser's points go through the program's interface for dynamics, which can warn of a trajectory's energy whenever the search jumps to an unrelated structure. A real change of electronic state at a given structure shows against its single point, and is then listed as a doubt.", "states": "All of these are r²SCAN+rVV10's, unless a key names another method. An atom's number is its place in the cell, and a bonded neighbour is any atom within about 1.3 times the sum of the covalent radii, which at a saddle can be a mere contact. Energies count from the surface before the step, with any arriving gas far away. An imaginary wavenumber is from DFT's curvature along a direction that the optimiser's model gave, so its size is a lower limit. A slab's gap and edges are those of the whole thin slab at its k-points, surface states and underside included, so they aren't the material's own. Where a molecule has no bound empty level, its LUMO is a state of its box. The dipole is the whole cell's, and is positive where its positive end is on top. Lists of vibrations hold the other atoms still, and so can give a smaller imaginary one. Positions are those of the molecule and the atoms that hold it, with the vacuum along +z."}, "known_errors": ["This method's transition states missed our check against measurements: r²SCAN+rVV10 put 18 of 19, mostly of small molecules on silicon and metals, lower against the gas than experiments do, and was off by 0.38 eV on average (76% of their mean size, or 3.7 decades in a rate at 250 °C), and rev-vdW-DF2 by 0.30 eV (59%). A second check judged r²SCAN+rVV10's mean errors by pass marks that we fixed beforehand. Its measurements are mostly of small molecules, and its desorptions mostly of weakly bound ones, near 200 K. The 55 free-energy barriers to desorption from metals were 22% off, mostly too high, which passes, but is no better than guessing one value for all (rev-vdW-DF2 was 30% off, mostly too low, and misses). Without Au and Ag r²SCAN+rVV10's error is 32%, which would miss. The 31 on bare oxides and graphite were 18% off, which passes (rev-vdW-DF2 was 29% off, and misses). The 20 prefactors of desorption were 1.5 decades off, mostly too high, which only just passes, but is no better than guessing one value for all. The 16 free-energy barriers to a first reaction on metals were 26% off, mostly too low, which misses (rev-vdW-DF2 was 26% off, mostly too low, and misses). The 14 free-energy barriers to a layer's decomposition on metals were 51% off, mostly too high, which misses, and is no better than guessing one value for all (rev-vdW-DF2 was 50% off, and misses). The worst was four times too high, in a perfect layer that left its fragments no free site, and 3 more layers gave no value. The 10 chances that a precursor reacts at a collision were 4.2 decades off, too high in 8, which misses, and is no better than guessing one value for all (rev-vdW-DF2 was 4.0 decades off, too high in 8, and misses). About half of those references are our estimates from the dose that saturates a face, whereas the calculation is for its best site. The 12 chances that H₂ or CH₄ reacts at a collision with a metal were 1.6 decades off, too high in 12, which passes (rev-vdW-DF2 was 1.0 decades off, too high in 10, and passes). The 43 full layers' densities were 27% off, which misses. On metals the outcome was right for 42 of 43 molecules that react on heating, and 18 of 27 that leave whole, which misses. Another 5 of its slowest cases hadn't ended. No rate was checked for a precursor of Mo, Ru or Hf, on a native oxide, or for any precursor on a layer.", "Outside the rates, energies are electronic ones, extrapolated to no smearing, with no zero-point, thermal or entropy terms and no spin–orbit coupling. They hold for this slab and coverage, and the slab's size wasn't varied for this case.", "The layer is one small, perfect patch, and its neighbours' rearranging adds noise to every energy. A molecule beside a gap, a step or an earlier loss may go much sooner. One that has made further bonds to the face or to its neighbours, which this layer leaves out, may go much later.", "These are calculated steps on ideal slabs, and no forecast of whether or where a film grows, even where the methods agree. A rule that we built on such steps called 22 of 50 published cases of selective deposition rightly (44%), where always saying “no selectivity” gets 25.", "The Ta₂O₅ slab isn't in its lowest form. The values here count from the slab as it was prepared, unless they say otherwise."], "doubts": ["This is one patch of 1.3 nm² of one glass, whose sites differ from each other and from other patches'.", "Some of these results are doubtful; see the notes after them."], "binding": {"value": {"quantity": "adsorption energy, which is negative where it binds. With its sign turned it's the barrier to desorption, if none lies in the way of adsorption", "eV": {"r²SCAN+rVV10": -0.08, "HSE06-D3(BJ)": -0.08, "optB88-vdW": -0.08, "rev-vdW-DF2": -0.04, "ωB97M-V": -0.13}, "agreement": "The slab's 5 methods with dispersion agree on the sign, and span 0.09 eV, about a value near zero."}, "held_by": "no bond or hydrogen bond, going by distances", "shortest_distances_Å": {"its H to the face's Ta": 3.27}, "states": {"the surface alone": {"bonded_neighbours_Å": {"Ta74": "O51 1.83, O81 1.90, O75 1.94, O71 1.97, O63 2.12, O44 2.27"}, "bader_charges_e": {"Ta74": 3.01}, "gap_eV": {"r²SCAN+rVV10": 1.61, "HSE06-D3(BJ)": 2.29}, "band_edges_from_the_vacuum_eV": {"r²SCAN+rVV10": {"highest_filled": -4.81, "lowest_empty": -3.2}, "HSE06-D3(BJ)": {"highest_filled": -5.17, "lowest_empty": -2.88}}, "dipole_e_Å": 0.24}, "the free molecule": {"bonded_neighbours_Å": {"H158": "H159 0.74", "H159": "H158 0.74"}, "bader_charges_e": {"H158": 0.0, "H159": 0.0}, "homo_lumo_gap_eV": {"r²SCAN+rVV10": 10.91, "HSE06-D3(BJ)": 11.49}}, "the bound molecule": {"bonded_neighbours_Å": {"Ta74": "O51 1.83, O81 1.90, O75 1.94, O71 1.97, O63 2.11, O44 2.28", "H158": "H159 0.75", "H159": "H158 0.75"}, "bader_charges_e": {"Ta74": 3.01, "H158": 0.03, "H159": -0.02, "sum over the atoms from the gas": 0.0}, "gap_eV": {"r²SCAN+rVV10": 1.62, "HSE06-D3(BJ)": 2.29}, "dipole_e_Å": 0.23}}, "vibrations": {"method": "r²SCAN+rVV10, harmonic, with imaginary wavenumbers written as negative", "moving_atoms": "H2", "zero_point_energy_less_the_reactants_eV": 0.09, "wavenumbers_per_cm": [4361, 414, 363, 297, 237, 213]}, "positions_Å": "O44 8.17 -4.60 13.00; O51 10.74 -3.34 12.76; O63 8.85 -5.73 15.14; O71 9.15 -2.96 14.97; Ta74 10.15 -4.43 14.11; O75 10.42 -5.96 12.95; O81 11.76 -4.92 14.99; H158 12.00 -1.88 15.10; H159 11.52 -1.90 15.68"}, "reactions": [{"sort": "the group's replacement by the co-reactant", "equation": "C₆H₆N* + H₂ → aniline + H*", "reacting_bonds": {"where_the_path's_search_began": "at a Ta atom bonded to one N and five O, for the third molecule that was tried", "bonds_to_form": ["H159–N145", "H158–Ta62"], "bonds_to_break": ["H158–H159"], "bonds_free_to_break_or_stay": ["N145–Ta62", "N145–Ta77"]}, "outcome": "One saddle was found on the path.", "values": [{"quantity": "barrier, from the bound molecule to the highest saddle", "eV": {"r²SCAN+rVV10": 1.24, "HSE06-D3(BJ)": 1.3, "optB88-vdW": 1.33, "rev-vdW-DF2": 1.23, "ωB97M-V": 1.55}, "agreement": "The slab's 5 methods with dispersion span 0.32 eV, or 26% of r²SCAN+rVV10's value."}, {"quantity": "energy of the highest saddle, from the reactants apart", "eV": {"r²SCAN+rVV10": 1.16, "HSE06-D3(BJ)": 1.22, "optB88-vdW": 1.25, "rev-vdW-DF2": 1.19, "ωB97M-V": 1.42}, "agreement": "The slab's 5 methods with dispersion agree on the sign, and span 0.26 eV, or 22% of r²SCAN+rVV10's value."}, {"quantity": "reaction energy with all the products on the surface, from the reactants apart", "eV": {"r²SCAN+rVV10": 0.77, "HSE06-D3(BJ)": 0.7, "optB88-vdW": 0.87, "rev-vdW-DF2": 0.82, "ωB97M-V": 0.77}, "agreement": "The slab's 5 methods with dispersion agree on the sign, and span 0.17 eV, or 22% of r²SCAN+rVV10's value."}, {"quantity": "reaction energy with the by-product in the gas, from the reactants apart", "eV": {"r²SCAN+rVV10": 1.53, "HSE06-D3(BJ)": 1.57, "optB88-vdW": 1.71, "rev-vdW-DF2": 1.39, "ωB97M-V": 1.7}, "agreement": "The slab's 5 methods with dispersion agree on the sign, and span 0.32 eV, or 21% of r²SCAN+rVV10's value."}, {"quantity": "desorption energy of the by-product, which includes the surface's relaxation afterwards, with no barrier searched for", "eV": {"r²SCAN+rVV10": 0.77, "HSE06-D3(BJ)": 0.87, "optB88-vdW": 0.85, "rev-vdW-DF2": 0.58, "ωB97M-V": 0.93}, "agreement": "The slab's 5 methods with dispersion agree on the sign, and span 0.35 eV, or 45% of r²SCAN+rVV10's value."}], "states": [{"state": "the path's start", "is": "a minimum", "energy_eV": -0.08, "lengths_Å": {"H159–N145": 3.21, "H158–Ta62": 3.67, "H158–H159": 0.75, "N145–Ta62": 2.23, "N145–Ta77": 2.34}, "bonded_neighbours_Å": {"Ta62": "O71 1.89, O52 1.92, O47 1.94, O67 2.06, O79 2.09, N145 2.23", "Ta77": "O69 1.88, O68 1.89, O67 2.00, O79 2.19, N132 1.99, N145 2.34", "N145": "H152 1.02, C146 1.42, Ta62 2.23, Ta77 2.34", "H158": "H159 0.75", "H159": "H158 0.75"}, "bader_charges_e": {"Ta62": 3.03, "Ta77": 2.92, "N145": -1.33, "H158": 0.03, "H159": -0.02, "sum over the atoms from the gas": 0.0}, "gap_eV": {"r²SCAN+rVV10": 1.62, "HSE06-D3(BJ)": 2.29}, "dipole_e_Å": 0.23}, {"state": "the saddle", "is": "a saddle", "energy_eV": 1.16, "lengths_Å": {"H159–N145": 1.46, "H158–Ta62": 1.98, "H158–H159": 0.88, "N145–Ta62": 3.53, "N145–Ta77": 2.22}, "angles_deg": {"H158–H159–N145": 164, "Ta62–N145–H159": 29, "Ta77–N145–H159": 94, "H159–H158–Ta62": 104, "N145–Ta62–H158": 38}, "imaginary_wavenumber_per_cm": 491, "bonded_neighbours_Å": {"Ta62": "O71 1.88, O47 1.92, O52 1.95, O67 1.97, O79 2.07, H158 1.98", "Ta77": "O69 1.89, O68 1.90, O67 2.02, O79 2.15, N132 2.01, N145 2.22", "N145": "H152 1.02, C146 1.41, Ta77 2.22", "H158": "H159 0.88, Ta62 1.98", "H159": "H158 0.88"}, "bader_charges_e": {"Ta62": 2.98, "Ta77": 2.94, "N145": -1.25, "H158": -0.32, "H159": 0.29}, "gap_eV": {"r²SCAN+rVV10": 1.69, "HSE06-D3(BJ)": 2.35}, "dipole_e_Å": 0.23}, {"state": "the path's end", "is": "a minimum", "energy_eV": 0.77, "lengths_Å": {"H159–N145": 1.03, "H158–Ta62": 1.78, "H158–H159": 1.58, "N145–Ta62": 3.57, "N145–Ta77": 2.48}, "bonded_neighbours_Å": {"Ta62": "H158 1.78, O71 1.90, O52 1.97, O67 1.98, O47 2.01, O79 2.08", "Ta77": "O69 1.85, O68 1.90, O67 1.99, O79 2.13, N132 2.01, N145 2.48", "N145": "H152 1.02, H159 1.03, C146 1.44, Ta77 2.48", "H158": "Ta62 1.78", "H159": "N145 1.03"}, "bader_charges_e": {"Ta62": 2.9, "Ta77": 2.93, "N145": -1.18, "H158": -0.45, "H159": 0.43}, "gap_eV": {"r²SCAN+rVV10": 1.84, "HSE06-D3(BJ)": 2.53}, "dipole_e_Å": 0.42}, {"state": "the surface after the step", "is": "a minimum", "lengths_Å": {"H158–Ta62": 1.94}, "bonded_neighbours_Å": {"Ta62": "O71 1.87, O47 1.93, O52 1.93, O67 2.03, O79 2.15, H158 1.94", "Ta77": "O69 1.86, O68 1.91, O67 2.00, O79 2.14, N132 1.99, H158 2.05", "H158": "Ta62 1.94, Ta77 2.05"}, "bader_charges_e": {"Ta62": 2.96, "Ta77": 2.88, "H158": -0.55}, "gap_eV": {"r²SCAN+rVV10": 1.64, "HSE06-D3(BJ)": 2.3}, "band_edges_from_the_vacuum_eV": {"r²SCAN+rVV10": {"highest_filled": -4.89, "lowest_empty": -3.25}, "HSE06-D3(BJ)": {"highest_filled": -5.25, "lowest_empty": -2.95}}, "dipole_e_Å": 0.19, "other_bonds_since_the_reactants": "Ta77–H158 formed"}, {"state": "the leaving gas", "is": "a molecule of C₆H₇N", "lengths_Å": {"H159–N145": 1.01}, "bonded_neighbours_Å": {"N145": "H159 1.01, H152 1.01, C146 1.39", "H159": "N145 1.01"}, "bader_charges_e": {"N145": -1.15, "H159": 0.39}, "homo_lumo_gap_eV": {"r²SCAN+rVV10": 4.29, "HSE06-D3(BJ)": 5.05}}], "vibrations_at_its_top": {"method": "r²SCAN+rVV10, harmonic, with imaginary wavenumbers written as negative", "moving_atoms": "C6H8NTa", "zero_point_energy_less_the_reactants_eV": 0.13, "wavenumbers_per_cm": [3473, 3212, 3175, 3160, 3139, 3134, 2425, 1623, 1607, 1516, 1493, 1482, 1376, 1363, 1287, 1261, 1206, 1194, 1177, 1100, 1092, 1045, 1014, 1005, 980, 908, 850, 837, 777, 725, 702, 636, 619, 575, 545, 468, 429, 344, 256, 234, 221, 207, 167, 128, 117, 63, 38, -422]}, "positions_Å": {"the saddle": "O47 7.60 9.39 12.55; O52 9.65 10.90 13.64; Ta62 8.04 10.02 14.31; O67 6.40 10.08 15.40; O68 6.84 13.66 16.53; O69 4.63 12.28 15.16; O71 8.69 8.38 14.96; Ta77 6.15 11.91 16.23; O79 7.53 12.01 14.59; N132 4.94 11.80 17.83; N145 7.82 11.34 17.58; C146 8.92 12.08 18.05; C147 9.77 12.72 17.14; C148 10.88 13.45 17.58; C149 11.16 13.56 18.93; C150 10.33 12.91 19.85; C151 9.23 12.17 19.42; H152 7.51 10.69 18.29; H153 9.60 12.61 16.08; H154 11.52 13.92 16.84; H155 12.01 14.13 19.27; H156 10.54 12.97 20.91; H157 8.59 11.68 20.14; H158 9.12 10.35 15.94; H159 8.54 10.61 16.54", "the surface after the step": "O47 7.62 9.41 12.48; O52 9.59 10.99 13.67; Ta62 7.99 10.07 14.26; O67 6.17 9.95 15.15; O68 7.09 13.43 16.29; O69 4.44 12.25 15.44; O71 8.76 8.53 14.99; Ta77 6.17 11.79 15.93; O79 6.98 11.94 13.95; N132 6.02 11.41 17.87; H158 8.09 11.07 15.92"}}], "rates": {"about": "Rates are by transition-state theory, from each named method's energies on r²SCAN+rVV10's structures, with a value for each temperature. The spread is the range of the methods' logarithms. rev-vdW-DF2 and optB88-vdW are close kin, so their agreement shows little. Gases are ideal, with their translation, rigid rotation, symmetry number and spin. Calculated vibrations are r²SCAN+rVV10's harmonic ones, of the whole molecule and of the surface's light atoms that it engages. A small imaginary one counts as real, and any under 50 cm⁻¹ is raised to that. Every site is taken to cover 0.2 nm², to match the calculated one, to ignore its neighbours and to trap each molecule that strikes it while it's empty. Desorption follows from that by detailed balance. “At once” marks a constant over kT/h, about 10¹³ s⁻¹, where this theory fails and no spread is given. A reaction's rate is how fast an unreacted site is converted for good, if that were its only reaction. A layer's group that leaves as a molecule counts as lost only once it's in the gas. The rate includes the wait for a molecule, so it can't exceed the collisions, and methods that all reach that limit may still differ on the barrier. Tunnelling, other conformers and a weakly bound molecule's free gliding are left out, so the spread isn't the whole error. These are single steps on an ideal face, and not rates of growth.", "celsius": [150, 250, 350, 450], "gas_pressure_Pa": 10, "log10_collisions_with_a_site_per_second": [5.3, 5.2, 5.2, 5.1], "the_whole_molecule": {"vibrations": "calculated", "entropy_of_adsorption_J_per_mol_K_at_250_C_and_1_bar": -95, "desorption": {"log10_rate_constant_per_second": {"r²SCAN+rVV10": ["at once", "at once", "at once", "at once"], "rev-vdW-DF2": ["at once", "at once", "at once", "at once"], "optB88-vdW": ["at once", "at once", "at once", "at once"], "HSE06-D3(BJ)": ["at once", "at once", "at once", "at once"], "ωB97M-V": ["at once", "at once", "at once", "at once"]}}, "log10_share_of_sites_taken_if_it_did_not_react": {"r²SCAN+rVV10": [-8.9, -9.0, -8.9, -8.9], "rev-vdW-DF2": [-9.4, -9.3, -9.3, -9.2], "optB88-vdW": [-8.9, -8.9, -8.9, -8.9], "HSE06-D3(BJ)": [-8.9, -9.0, -9.0, -8.9], "ωB97M-V": [-8.3, -8.4, -8.5, -8.6], "spread": [1.1, 0.9, 0.8, 0.6]}}, "reactions": [{"equation": "C₆H₆N* + H₂ → aniline + H*", "vibrations": "calculated", "over_its_transition_state_from_the_bound_molecule": {"log10_prefactor_per_second_at_250_C": 11.5, "arrhenius_activation_energy_eV_at_250_C": {"r²SCAN+rVV10": 1.22, "rev-vdW-DF2": 1.22, "optB88-vdW": 1.32, "HSE06-D3(BJ)": 1.28, "ωB97M-V": 1.54}, "log10_rate_constant_per_second": {"r²SCAN+rVV10": [-3.1, -0.3, 1.6, 2.9], "rev-vdW-DF2": [-3.1, -0.3, 1.6, 3.0], "optB88-vdW": [-4.2, -1.2, 0.8, 2.3], "HSE06-D3(BJ)": [-3.8, -0.9, 1.1, 2.5], "ωB97M-V": [-6.9, -3.4, -1.0, 0.7], "spread": [3.8, 3.1, 2.6, 2.3]}}, "log10_reverse_rate_constant_per_second": {"r²SCAN+rVV10": [9.4, 10.1, 10.5, 10.8], "rev-vdW-DF2": [9.6, 10.2, 10.7, 11.0], "optB88-vdW": [9.5, 10.2, 10.6, 10.9], "HSE06-D3(BJ)": [7.9, 8.8, 9.5, 10.0], "ωB97M-V": [6.3, 7.6, 8.4, 9.0], "spread": [3.3, 2.6, 2.3, 2.0]}, "desorption_of_its_by_product": {"log10_prefactor_per_second_at_250_C": 18.2, "arrhenius_activation_energy_eV_at_250_C": {"r²SCAN+rVV10": 0.65, "optB88-vdW": 0.73, "HSE06-D3(BJ)": 0.75, "ωB97M-V": 0.81}, "log10_rate_constant_per_second": {"r²SCAN+rVV10": [10.5, 12.0, 13.0, "at once"], "rev-vdW-DF2": [12.7, "at once", "at once", "at once"], "optB88-vdW": [9.5, 11.2, 12.3, 13.1], "HSE06-D3(BJ)": [9.2, 11.0, 12.1, 12.9], "ωB97M-V": [8.6, 10.4, 11.7, 12.5], "spread": [4.1, null, null, null]}}, "log10_chance_that_a_colliding_molecule_reacts_before_it_leaves": {"r²SCAN+rVV10": [-17.3, -14.5, -12.6, -11.2], "rev-vdW-DF2": [-17.7, -14.8, -12.8, -11.4], "optB88-vdW": [-18.7, -15.4, -13.3, -11.8], "HSE06-D3(BJ)": [-18.0, -15.1, -13.0, -11.6], "ωB97M-V": [-20.4, -17.0, -14.7, -13.0], "spread": [3.1, 2.5, 2.1, 1.8]}, "log10_rate_per_site_per_second": {"r²SCAN+rVV10": [-12.1, -9.3, -7.4, -6.0], "rev-vdW-DF2": [-12.4, -9.6, -7.6, -6.2], "optB88-vdW": [-13.4, -10.2, -8.1, -6.6], "HSE06-D3(BJ)": [-12.8, -9.9, -7.9, -6.4], "ωB97M-V": [-15.2, -11.8, -9.5, -7.8], "spread": [3.1, 2.5, 2.1, 1.8]}}]}, "notes_on_the_results": {"doubts": ["The layer is crowded, in that its weakest molecule gains 0.3 eV less than a lone one in r²SCAN+rVV10. Any one molecule's loss can relieve that, so a fast loss may only thin the layer."]}, "run_times": ["r²SCAN+rVV10 relaxation, with the learned potential PET-MAD choosing the steps, 5 runs (145 to 159 atoms): 132 to 248 s each on 16 vCPUs (AMD EPYC).", "r²SCAN+rVV10 single point, with a search for lower electronic states, 8 runs (145 to 159 atoms): 258 to 353 s each on 16 vCPUs (AMD EPYC).", "r²SCAN+rVV10 relaxation of a molecule in the DFT code, with the learned potential PET-MAD choosing the steps, 2 runs (2 to 14 atoms): 13 to 37 s each on 8 vCPUs (AMD EPYC).", "r²SCAN+rVV10 single point of a molecule in the DFT code, with a search for lower electronic states, 2 runs (2 to 14 atoms): 18 to 71 s each on 8 vCPUs (AMD EPYC).", "search for the step's paths with the learned potential PET-MAD and D3(BJ) (159 atoms): 2,236 s on 32 vCPUs (AMD EPYC).", "r²SCAN+rVV10 search for saddles and their ends in the DFT code, with the learned potential PET-MAD choosing the steps (159 atoms): 1,094 s on 16 vCPUs (AMD EPYC).", "anneals by molecular dynamics, and relaxations with a learned potential, and not DFT (145 atoms): 47 s on one shared H100.", "rev-vdW-DF2 single point of a molecule in the DFT code, with a search for lower electronic states, 2 runs (2 to 14 atoms): 10 to 47 s each on 8 vCPUs (AMD EPYC, Intel Xeon).", "optB88-vdW single point of a molecule in the DFT code, with a search for lower electronic states, 2 runs (2 to 14 atoms): 10 to 49 s each on 8 vCPUs (AMD EPYC, Intel Xeon).", "HSE06-D3(BJ) single point of a molecule in the DFT code, with a search for lower electronic states, 2 runs (2 to 14 atoms): 9 to 60 s each on 8 vCPUs (AMD EPYC, Intel Xeon).", "ωB97M-V single point of a molecule in the DFT code, with a search for lower electronic states, 2 runs (2 to 14 atoms): 25 to 134 s each on 8 vCPUs (AMD EPYC, Intel Xeon).", "rev-vdW-DF2 single point, with a search for lower electronic states (157 atoms): 114 s on 16 vCPUs (AMD EPYC).", "optB88-vdW single point, with a search for lower electronic states (157 atoms): 121 s on 16 vCPUs (AMD EPYC).", "HSE06-D3(BJ) single point, with a search for lower electronic states (157 atoms): 26 s on one H200.", "ωB97M-V single point, with a search for lower electronic states (157 atoms): 54 s on one H200.", "rev-vdW-DF2 single points on 4 structures in the DFT code, with a search for lower electronic states (159 atoms): 453 s on 16 vCPUs (AMD EPYC).", "optB88-vdW single points on 4 structures in the DFT code, with a search for lower electronic states (159 atoms): 423 s on 16 vCPUs (AMD EPYC).", "HSE06-D3(BJ) single points on 4 structures in the DFT code, with a search for lower electronic states (159 atoms): 84 s on one H200.", "ωB97M-V single points on 4 structures in the DFT code, with a search for lower electronic states (159 atoms): 202 s on one H200.", "r²SCAN+rVV10 force constants by finite differences in the DFT code, 8 runs (145 to 159 atoms): 96 to 1,558 s each on 16 vCPUs (AMD EPYC).", "r²SCAN+rVV10 force constants by finite differences in the DFT code, 2 runs (2 to 14 atoms): 25 to 708 s each on 8 vCPUs (AMD EPYC, Intel Xeon)."]}